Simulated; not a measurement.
{"formula": "Ga3AlP4", "space_group": "P-43m", "property": "vacancy", "of": {"defect": "Ga vacancy", "charge": 0}, "method": {"name": "r²SCAN supercell, relaxed in a fixed cell", "program": "dft", "known_error": "In 25 pure metals the vacancy's energy was 0.3 eV from the measured one on average and up to 1.1 eV off, and five vacancies other than O's in compounds with a gap were 0.2 to 1.1 eV too low; no alloy or metallic compound was checked, and of magnetic compounds only two oxides, whose O vacancies were 0.3 and 0.9 eV too high."}, "notes": ["Those differ slightly, which adds to the error of any difference between the runs, and can by itself fail a check.", "It is in a supercell of 64 atoms that repeats every 10.9 Å.", "In the compound the chemical potential of Ga is at most its element's, and wherever it is lower, the vacancy costs less by as much.", "Only the neutral defect was calculated, though in a crystal with a gap a charged one may cost less.", "The remaining notes are on the crystal's structure and ground state.", "The gap in r²SCAN is typically 20 to 30% too narrow, by our tests."], "caution": "Some of these results are doubtful; see the notes after them.", "structure": {"cell": {"a": 5.46}, "sites": [["Ga", "3c", 0, 0.5, 0.5], ["Al", "1a", 0, 0, 0], ["P", "4e", 0.25, 0.25, 0.25]], "relaxed_in": "r²SCAN", "starting_structure": "an ordered model of a disordered alloy, made by putting other elements into a structure from the Materials Project or the Crystallography Open Database and relaxing it with the learned potential PET-OMat"}, "values": {"formation_energy_with_its_atom_put_in_its_element_eV": 4.94, "the_same_with_no_atom_moved_eV": 5.05, "element_as": "α-Ga (space group Cmce)", "change_of_net_moment_muB": null}, "ground_state": {"method": "r²SCAN", "program": "dft", "energy_above_hull_meV_per_atom": 3, "magnetic_order": "none"}, "notes_on_the_results": {"notes": ["The energy with no atom moved is rough, since it adds the gain by relaxing as found on the relaxation's coarser k-points.", "Relaxing moves the nearest atoms: 4 P by 0.10 Å inwards.", "It has a moment of 2.71 μB. This cell's electrons don't divide between the spins in whole numbers, as a lone defect's would, so its moment is unsure. The crystal's gap in r²SCAN is 1.88 eV, and the vacancy leaves 3.0 empty states in it, about 0.3 eV above the valence band (from −0.6 to 0.5 eV in this cell).", "The final run's finer k-points raised the vacancy's energy by 0.18 eV, which is included. A learned potential (PET-OMat) gave DFT its first guess, and found no other low minimum by pushing the atoms around this vacancy. Two further starting structures for DFT had a new bond between two of the vacancy's anions. Those gave no clearly lower form."]}, "run_times": {"this_property": ["The learned potential PET-OMat, relaxations of a supercell with a vacancy (63 atoms, 1 defect position): 32 s on 16 vCPUs (AMD EPYC).", "r²SCAN relaxation in a fixed cell, 7 runs (4 k-points): from 16 s (63 atoms, 5 steps) to 43 s (63 atoms, spin-polarised, 4 steps) on 16 vCPUs, summing to 3.5 min.", "r²SCAN single point, 5 runs: from 5 s (8 atoms, 32 k-points) to 68 s (63 atoms, 4 k-points, spin-polarised) on 4 vCPUs, summing to 3.2 min.", "r²SCAN single point, 10 runs (63 atoms, spin-polarised): from 21 s to 53 s (both of those: 4 k-points) on 16 vCPUs (AMD EPYC), summing to 5.2 min.", "r²SCAN single point (63 atoms, 4 k-points, spin-polarised): 10 min on 16 vCPUs (AMD EPYC).", "Together these used 5.4 vCPU-hours.", "Its runs, timed or not, include those on the perfect crystal, but not any shared ones behind its element's energy."]}}